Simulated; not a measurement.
{"formula": "La2CoAuC", "space_group": "P4/mmm", "property": "optical response and colour of a metal", "method": {"name": "r²SCAN", "program": "dft", "known_error": "In our tests on 21 metals, its reflectance near 633 nm missed the measured one by 4 percentage points in the median, but by 19 to 28 in copper, TiN and AuAl₂, and in an earlier test by 38 in VN."}, "notes": ["The spectrum is that of independent particles, without local fields or spin–orbit coupling. The free electrons' damping isn't calculated, but taken as 0.1 eV. The transitions between bands are smeared by 0.1 eV, and their lifetimes, which would smooth peaks and dips, are left out.", "A reflectance is a flat surface's at normal incidence, and the colour is that of its mirror reflection in daylight. They and ε are means over polarisations. The film is free-standing and has that mean ε, and the sunlight is AM1.5G. The sphere is far smaller than the wavelength, and a value for a range is a mean over photon energy.", "r²SCAN puts the filled d bands of Au too high, so any transitions from them begin too low, in a true metal by some tenths of an eV. These are the figures of the magnetic order that is given, and can change much with that order. The plasma energy and colour can be far off if the moments are false. r²SCAN misplaces the f levels of La, so the transitions from or to them are unreliable.", "The lowest plasmon is taken as the first energy at which ε₁ rises through zero with an ε₂ under 2, or under 5 if that zero is sharp. The strongest peak of energy loss can lie far higher. Over 8 eV ε₁ often grazes zero, so the plasmon can be many eV wide, and another zero could have counted. Its energy hasn't been tested against measurement.", "The remaining notes are on the crystal's structure and ground state.", "r²SCAN puts the magnetic metals Cr, Fe and Co too low in energy beside many of their compounds, so one that has been made can seem unstable, most of all where that element is among its competing phases.", "r²SCAN can give a metal moments that are too large, or that the real one lacks, and can choose the wrong order."], "values": {"unscreened_plasma_energy_of_free_electrons_eV": 3.19, "least_unscreened_plasma_energy_over_polarisations_eV": 2.95, "polarisation_of_plasmon_and_onset": "across c", "lowest_plasmon_eV": 12.43, "interband_onset_eV": null, "reflectance_percent": {"450 nm": 46, "550 nm": 54, "633 nm": 53, "650 nm": 53}, "permittivity_at_633_nm": {"ε1": -3.1, "ε2": 17}, "interband_ε2": {"0.5 eV": 69, "0.75 eV": 27, "1 eV": 23, "1.25 eV": 26, "1.5 eV": 21, "2 eV": 16, "3 eV": 7.3, "5 eV": 6.7}, "plasmonic_quality_−ε1/ε2_at_633_nm": 0.19, "colour_CIELAB": {"L*": 78, "a*": -2, "b*": 7, "C*": 8}, "sunlight_absorbed_by_an_opaque_piece_percent": 45, "daylight_through_a_10_nm_film_percent": 32, "width_of_hyperbolic_range_eV": 0.0, "absorption_of_a_small_sphere_in_water_um2_per_um3": {"400 to 700 nm": 24, "700 to 1350 nm": 7.1}, "mean_interband_ε2_from_800_to_2500_nm": 29}, "structure": {"cell": {"a": 5.383, "c": 3.655}, "sites": [["La", "2e", 0, 0.5, 0.5], ["Co", "1a", 0, 0, 0], ["Au", "1c", 0.5, 0.5, 0], ["C", "1b", 0, 0, 0.5]], "relaxed_in": "r²SCAN", "starting_structure": "a calculated one from the Alexandria database"}, "ground_state": {"method": "r²SCAN", "program": "dft", "energy_above_hull_meV_per_atom": 21, "magnetic_order": "antiferromagnetic"}, "notes_on_the_results": {"notes": ["The free electrons' plasma energy is 3.19 eV (3.3 across c and 3.0 along c). The plasmon is given for light polarised across c, where the crystal conducts best. That polarisation's ε₁ first rises through zero at 1.56 eV, but with an ε₂ of 14 that is too damped to count as a plasmon. The lowest zero that is sharp, or has little loss, is the plasmon at 12.43 eV.", "Up to 8 eV, the mean ε₂ of the transitions between bands has a local peak of 8.1 at 4.4 eV. For light polarised across c, the ε₂ of the transitions between bands is already over 1 at 0.3 eV, the lowest energy that is looked at, so no onset is given. A clear window, in which it stays under 1 just above the plasmon, is looked for only where the plasmon lies under 5 eV.", "At 633 nm, by axis, ε is 0.07 + 14i across c and −9.5 + 23i along c. Depending on the polarisation, it reflects 48% across c and 65% along c, a contrast of 17 points.", "Between 0.5 and 5 eV, a small sphere of it in water absorbs with its most prominent peak at 3.27 eV, where its cross-section for each volume is 48 μm² per μm³ and ε is −1.9 + 4.9i for the polarisation that absorbs most. By 5 eV that cross-section has risen further, to 64. The sphere's plasmon needs ε₁ near −3.5 and a small ε₂.", "From 4.49 eV to 5.79 eV, ε₁ is negative for one polarisation and positive for another, and that is the widest of several such stretches. But to count as hyperbolic it has to be larger in size than ε₂ in both, and no such range is 0.05 eV wide. Within that stretch it comes nearest at 4.83 eV, where ε is 1.3 + 7.4i across c and −1.2 + 7.2i along c."]}, "run_times": {"this_property": ["r²SCAN single point with independent-particle optics (10 atoms, 512 k-points, 182 bands, k·p interpolation between the k-points, spin-polarised): 94 s on 16 vCPUs (AMD EPYC)."]}}